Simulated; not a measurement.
{"formula": "HfSe", "space_group": "I4_1md", "property": "plasma frequency and Fermi velocity", "method": {"name": "r²SCAN", "program": "The DFT code and BoltzTraP2 26.3.1", "known_error": "In our tests on 28 metals, its plasma frequencies missed the measured ones by 13% in the median and were mostly too high, most of all in the magnets Fe and FeSn, at 1.7 and 2.6 times the measured."}, "caution": "Some of these results are doubtful; see the notes after them.", "values": {"plasma_frequency_eV": null, "rms_fermi_velocity_1e5_m_per_s": null, "resistivity_times_mean_free_path_1e-16_ohm_m2": null}, "structure": {"cell": {"a": 3.551, "c": 12.279}, "sites": [["Hf", "4a", 0, 0, 0], ["Se", "4a", 0, 0, 0.417]], "relaxed_in": "r²SCAN", "starting_structure": "a calculated one from the Alexandria database"}, "ground_state": {"method": "r²SCAN", "program": "dft", "energy_above_hull_meV_per_atom": 30, "magnetic_order": "none"}, "notes_on_the_results": {"notes": ["BoltzTraP2 interpolated the bands from 12054 irreducible k-points. The sums over the Fermi surface are at 300 K, without spin–orbit coupling. The plasma frequency is Drude's, unscreened. All electrons are taken to have one mean free path λ, which isn't calculated. Correlations that make electrons heavier are left out. The figures below failed a check, so they are only a guide, and aren't given as values.", "The plasma frequency is 0.37 eV in the ab plane and 0.19 along c, with a root mean square of 0.32. The root-mean-square velocity is 3.27 × 10⁵ m/s. On their own k-mesh, these sums have 0.007 states per eV and atom at the Fermi level.", "The resistivity times λ is 1400 × 10⁻¹⁶ Ω m² in the ab plane and 3600 along c, with a harmonic mean of 1700. A product of over 999 isn't given as a value, since it is only rough, and the k-mesh's noise can make it far too low.", "With under 0.02 states per eV and atom at the Fermi level the sums are unsure, since the k-meshes may miss or misjudge such small pockets of carriers. The valence and conduction bands overlap by next to nothing, if at all, so the number of carriers depends strongly on the temperature.", "A plasma frequency under 0.2 eV may be mostly the k-mesh's noise.", "The remaining notes are on the crystal's structure and ground state.", "The crystal lies 30 meV per atom above another structure of this formula, one built by analogy with a form of ZrSe, in space group P-6m2.", "The ground state's bands, in r²SCAN, touch or overlap only slightly, and that functional can close a real gap."]}, "run_times": {"this_property": ["r²SCAN single point with band energies, 8 runs (4 atoms, 288 k-points): from 13 s (bands at 320 k-points) to 29 s (bands at 625 k-points) on 4 vCPUs (AMD EPYC), summing to 2.7 min.", "r²SCAN single point with band energies, 7 runs (4 atoms, 288 k-points): from 21 s (bands at 2,175 k-points) to 31 s (bands at 3,013 k-points) on 16 vCPUs (AMD EPYC), summing to 3.1 min.", "BoltzTraP2, band interpolation and Boltzmann transport, 4 runs (4 atoms, 3 bands): from 3 s (100 irreducible k-points) to 21 s (1,624 irreducible k-points) on 4 vCPUs (AMD EPYC), summing to 33 s.", "BoltzTraP2, band interpolation and Boltzmann transport, 2 runs (4 atoms, 3 bands): 81 s (4,350 irreducible k-points) and 14 min (12,054 irreducible k-points) on 32 vCPUs.", "Together these used 9.5 vCPU-hours."]}}